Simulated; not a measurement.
{"formula": "ScZr2Fe4Ge4", "space_group": "Immm", "property": "altermagnetism and spin splitting", "method": {"name": "r²SCAN", "program": "dft", "known_error": "Its classing of a given order agreed with a second analysis for all 137 antiferromagnets in our tests, so it is as sure as the calculated order and structure."}, "notes": ["The remaining notes are on the crystal's structure and ground state.", "r²SCAN puts the magnetic metals Cr, Fe and Co too low in energy beside many of their compounds, so one that has been made can seem unstable, most of all where that element is among its competing phases.", "r²SCAN can give a metal moments that are too large, or that the real one lacks, and can choose the wrong order."], "caution": "The crystal's structure or ground state is in some doubt; see the notes after the results.", "values": {"is_altermagnet": false, "largest_spin_moment_within_a_sphere_μB": 2.45, "best_other_order_less_best_altermagnet_meV_per_magnetic_atom": -133}, "structure": {"cell": {"a": 4.007, "b": 6.645, "c": 13.027}, "sites": [["Sc", "2a", 0, 0, 0], ["Zr", "4j", 0.5, 0, 0.3725], ["Fe", "8l", 0, 0.3158, 0.3246], ["Ge", "4h", 0, 0.1959, 0.5], ["Ge", "4i", 0, 0, 0.2198]], "relaxed_in": "r²SCAN", "starting_structure": "a calculated one from the Open Quantum Materials Database"}, "ground_state": {"method": "r²SCAN", "program": "dft", "energy_above_hull_meV_per_atom": 24, "magnetic_order": "antiferromagnetic"}, "notes_on_the_results": {"notes": ["In the calculated order, spins are parallel out to 2.45 Å, and opposed in half of the Fe–Fe pairs at 2.92 Å and in all at 4.01 Å. The real crystal's pattern can be another.", "It isn't an altermagnet, since a translation takes one spin's atoms to the other's, which makes the two spins' bands the same at every k-point. Of the orders that were searched, the best altermagnet lies 133 meV per Fe higher. That compares the best order of each sort on the structure and k-points of the search's rougher runs, and so leaves out what each gains by relaxing.", "The remaining notes are on the crystal's structure and ground state.", "In its magnetic order, a distortion strains the crystal by up to 0.2% and shifts atoms by up to 0.02 Å, which is averaged out in the structure that is given."]}}